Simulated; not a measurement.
{"formula": "Co5GaAl2B2", "space_group": "P4/mbm", "property": "pair of antisites", "of": {"defect": "Al and Ga on each other's sites", "charge": 0}, "method": {"name": "r²SCAN supercell, relaxed in a fixed cell", "program": "dft", "known_error": "It wasn't checked against measurement; in our tests larger cells changed it by up to 0.52 eV, and may change it by more where the two atoms aren't neighbours or leave their sites."}, "notes": ["Two nearby atoms of unlike elements, from among Al, B, Co and Ga, were exchanged in an antiferromagnetic supercell of 80 atoms that repeats every 10.2 Å, and all atoms were relaxed in the fixed cell.", "An element's sites are numbered in the order in which the structure lists them.", "The remaining notes are on the crystal's structure and ground state.", "r²SCAN puts the magnetic metals Cr, Fe and Co too low in energy beside many of their compounds, so one that has been made can seem unstable, most of all where that element is among its competing phases."], "caution": "Some of these results are doubtful; see the notes after them.", "structure": {"cell": {"a": 8.484, "c": 2.789}, "sites": [["Co", "2c", 0, 0.5, 0.5], ["Co", "8j", 0.0721, 0.2172, 0.5], ["Ga", "2a", 0, 0, 0], ["Al", "4g", 0.175, 0.675, 0], ["B", "4g", 0.3762, 0.8762, 0]], "relaxed_in": "r²SCAN", "starting_structure": "a calculated one from the Alexandria database"}, "values": {"energy_to_exchange_two_nearby_atoms_eV": 0.62}, "ground_state": {"method": "r²SCAN", "program": "dft", "energy_above_hull_meV_per_atom": 18, "magnetic_order": "antiferromagnetic"}, "notes_on_the_results": {"notes": ["Those differ slightly, which adds to the error of any difference between the runs, and can by itself fail a check.", "The cheapest pair that stays exchanged is Al–Ga (3.13 Å), whose exchange takes 0.62 eV.", "The mean distance to the atoms that were nearest to each site goes from 2.59 to 2.60 Å with Ga on Al's site (10 Co and 3 B, which end at 2.43 to 2.71 Å) and from 2.39 to 2.39 Å with Al on Ga's site (8 Co).", "A learned potential (PET-OMat) gave DFT its first guesses, and found no other low minimum by pushing the atoms around this pair, leaving aside any in which it goes back. Also relaxed: Al–B (3.79 Å), 3.97 eV higher; Al–B (2.57 Å), 4.61 eV higher. Part of that comparison is only on the relaxation's coarser k-points. B–Co2 (1.99 Å) and Al–B (2.41 Å) don't count, since on relaxing one of the two atoms goes back to its own site. Further pairs were relaxed only with that potential, which puts Al–Co2 (2.58 Å), Al–Co2 (2.68 Å), Al–Co1 (2.52 Å) and 8 more higher, though it can misrank them.", "The remaining notes are on the crystal's structure and ground state.", "DFT often gives a metal weak moments that the real one lacks, so this one's may not be real."]}, "run_times": {"this_property": ["The learned potential PET-OMat, relaxations of a supercell with an antisite pair, 2 runs (80 atoms): 53 s (5 defect positions) and 66 s (11 defect positions) on 16 vCPUs.", "r²SCAN relaxation in a fixed cell, 6 runs (80 atoms, 3×3×3 k-mesh, spin-polarised): from 95 s (4 steps) to 4.7 min (10 steps) on 16 vCPUs (AMD EPYC), summing to 20 min.", "r²SCAN relaxation in a fixed cell, with its SCF unconverged (80 atoms, 3×3×3 k-mesh, spin-polarised): 35 min on 16 vCPUs (AMD EPYC).", "r²SCAN relaxation in a fixed cell (80 atoms, 3×3×3 k-mesh, spin-polarised, 14 steps): 6.5 h on 32 vCPUs (Intel Xeon).", "r²SCAN single point, 4 runs (spin-polarised): from 38 s (20 atoms, 768 k-points) to 16 min (80 atoms, 192 k-points) on 16 vCPUs, summing to 26 min.", "r²SCAN single point (20 atoms, 108 k-points, spin-polarised): 32 s on 4 vCPUs (AMD EPYC).", "Together these used 230 vCPU-hours.", "Its runs, timed or not, include those on the perfect crystal."]}}